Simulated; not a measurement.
{"formula": "In2Si2O7", "space_group": "C2/m", "property": "point defect", "of": {"defect": "Ni on In's site"}, "method": {"name": "r²SCAN supercell at one k-point, searched from several starting structures in PBEsol, corrected for its size, and set against HSE06's band edges", "program": "VASP 6.6.1, with our DFT code for the band edges and the permittivity, and pydefect 0.10.1 for the correction", "known_error": "Twenty-nine levels of Ti to Cu, nearly all in tetrahedral semiconductors, were 0.2 eV from measured ones on average, but both in gaps of over 3.5 eV were 0.8 too high; formation energies were 0.5 eV off for Schottky and Frenkel pairs, nearly all in halides, and a like calculation of neutral oxygen vacancies was 0.8 eV off."}, "notes": ["Charges from +1 to −3 were calculated, in a supercell of 88 atoms whose images lie 10.3 Å apart. There, at one mean-value k-point, away from Γ, VASP relaxed 25 defect structures with PBEsol, and then, with r²SCAN, the best at each charge that the defect held. A relaxation stops, often at its first step in the second functional, once it is predicted to gain under 4 meV more in the first or 8 meV in the second, and that gain is counted. One that runs out of steps may have up to 50 meV left. The size correction (after Kumagai and Oba) uses a static permittivity of 7.6 to 10.3 by axis.", "Only the nearest neighbours are listed, so longer bonds may be left out.", "The remaining notes are on the crystal's structure and ground state.", "The gap in r²SCAN is typically 20 to 30% too narrow, by our tests."], "caution": "Some of these results are doubtful; see the notes after them.", "structure": {"cell": {"a": 6.65, "b": 8.634, "c": 4.711, "beta": 102.82}, "sites": [["In", "4g", 0, 0.3078, 0], ["Si", "4i", 0.2201, 0, 0.4101], ["O", "2c", 0, 0, 0.5], ["O", "4i", 0.3897, 0, 0.7171], ["O", "8j", 0.2348, 0.1557, 0.2186]], "relaxed_in": "r²SCAN", "starting_structure": "a measured one from the Crystallography Open Database"}, "values": {"stable_charges": null, "transition_levels": null, "formation_energy_with_fermi_level_at_valence_band_top_eV": null, "formation_energy_with_fermi_level_in_mid_gap_eV": null}, "ground_state": {"method": "r²SCAN", "program": "our DFT code", "energy_above_hull_meV_per_atom": 0, "magnetic_order": "none"}, "notes_on_the_results": {"notes": ["The band edges are HSE06's, by our DFT code, 4.7 eV apart. Aligned by the mean electrostatic potential, HSE06's valence-band top lies 0.79 eV below r²SCAN's, and its conduction-band bottom 0.29 eV above r²SCAN's, whose gap is 3.64 eV with the supercell's settings. Unless it is said below, a deep level stays put while those edges move, so its depth changes by that edge's shift.", "The defect's levels aren't settled, since at a charge of −2 and −3 a run didn't finish or didn't settle.", "The study goes on without counting those runs of the defect, so none of the numbers below is settled. That leaves no calculated state at a charge of −2 and −3, though one there may be stable. It may lie far lower, so any formation energy below may be far too high, and any charge beyond those that were calculated is a guess. As the Fermi level rises through the gap, the defect's charge goes from +1 to 0, then −1. (+1/0) lies 0.95 eV above the valence-band top and 3.77 eV below the conduction-band bottom. (0/−1) lies 1.80 eV above the valence-band top and 2.91 eV below the conduction-band bottom.", "At a charge of −1, with two unpaired electrons and 88% of the atoms' spin on one Ni, it has 6 O at 2.05 to 2.21 Å, where In had 6 O at 2.12 to 2.25 Å. At a charge of 0, with one unpaired electron and 77% of the atoms' spin on one Ni, it has 6 O at 1.95 to 2.20 Å, where In had 6 O at 2.12 to 2.25 Å. At a charge of +1, it has 6 O at 1.92 to 2.00 Å, where In had 6 O at 2.12 to 2.25 Å.", "Formation energy, not settled: 1.25 eV with the Fermi level in mid-gap (0.86 eV at the valence-band top and −1.10 eV at the conduction-band bottom), under the conditions of growth that favour the defect most, with chemical potentials, counted from the elements at 0 K, of −1.23 eV for Ni and −3.10 eV for In, in equilibrium with O₂ gas at 1000 K and 1 bar, solid SiO₂ from the Materials Project and solid NiO from the Materials Project. Where the energy is below zero, the defect would form until it had moved the Fermi level.", "At a charge of 0 the defect can capture an electron from the conduction-band bottom, which frees 2.91 eV. Its luminescence isn't settled, since its levels aren't, so these numbers are only for information. The atoms then move, by 2.0 amu^½ Å in mass-weighted distance, and give 1.00 eV to phonons, so the emission peaks at 1.91 eV. Of that relaxation, 0.36 eV is the correction for the cell's size, mostly for the ions' polarisation beyond it. The motion and its forces are only those within the cell. By the forces that set off that motion, the phonons' mean energy is 81 meV, and so the Huang–Rhys factor is 12. That makes the band 0.67 eV wide at half its height in the cold, and 0.70 eV at 300 K. The two states' parabolas cross 0.91 eV up, which is the classical barrier to capture without light. Any error in HSE06's gap passes into these energies.", "At a charge of −2 at least one starting structure didn't settle, or rearranged the whole cell, and is left out. Where Ni has a partly filled d or f shell, its levels are less sure, since r²SCAN misplaces such a shell."]}, "run_times": {"this_property": ["Our DFT code, r²SCAN single point (11 atoms, 80 k-points): 7 s on 4 vCPUs (AMD EPYC).", "Our DFT code, HSE06 single point with band energies (11 atoms, 48 k-points, bands at 3 k-points): 27 s on 16 vCPUs (AMD EPYC).", "Our DFT code, r²SCAN single point with band energies (11 atoms, 144 k-points, bands at 4 k-points): 11 s on 4 vCPUs (AMD EPYC).", "Our DFT code, r²SCAN DFPT Γ-point phonons, permittivity and Born charges with their ground state (11 atoms, 80 k-points, further k-points of its own for the field's response): 21 s on 16 vCPUs (AMD EPYC).", "pydefect, finite-size charge corrections, 25 runs: 2 to 3 s each on 4 vCPUs, summing to 59 s.", "Its runs, timed or not, include those on the perfect crystal, and any on an element, but not those behind its hull of competing phases."]}}